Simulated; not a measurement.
{"formula": "AgF", "space_group": "Fm-3m", "property": "Seebeck coefficient against doping and temperature", "of": {"carriers": "holes"}, "method": {"name": "Boltzmann equation at a constant relaxation time, on HSE06's bands with spin–orbit coupling, as our own script fitted them to its levels and r²SCAN's", "program": "The DFT code and BoltzTraP2 26.3.1", "known_error": "In our tests on five undoped semimetals at 300 K, it had the wrong sign in two, and missed the measured coefficients by 8 to 79 μV/K, while it gave another, Fe₂VAl, a false gap of about 1 eV. In later tests with the DFT code on ScAs and WSi₂, whose bands overlap by over 1 eV, it had the right signs, and missed their small coefficients by up to 7 μV/K. In our tests on 16 doped crystals with gaps under 1 eV in r²SCAN, it missed 66 measured coefficients by 20 μV/K in the median, and nine in ten by under 70."}, "notes": ["BoltzTraP2 interpolated the bands from 217 k-points that symmetry leaves distinct, and misses further points near the edges by about 1 meV.", "Each mass is that of one parabolic band with as many holes and the same conductivity or Seebeck coefficient. Those are of the holes alone, and count the undoped crystal's own among them.", "While one sign of carrier conducts, the coefficient depends on how the relaxation time changes with energy, and not on its length. The second set of values has scattering in proportion to the density of states, which in doped crystals missed measurements by more, nearly always falling short, and sometimes had the wrong sign.", "Doping only moves the Fermi level in the static crystal's bands, which is crude at 10²¹ per cm³. Phonon drag and polarons are left out, and whether the crystal can be so doped or so heated isn't calculated.", "The remaining notes are on the crystal's structure and ground state.", "A real form can lie above another if it is made at high pressure or temperature. DFT can also misrank two forms, as r²SCAN puts rutile above anatase, and hcp Co above bcc.", "r²SCAN puts Cu's and Ag's filled d levels too high, so such a compound's gap is typically 1 to 2 eV too narrow, and can close."], "caution": "Some of these results are doubtful; see the notes after them.", "values": {"net_doping_per_cm3": [1e+18, 1e+19, 1e+20, 1e+21], "seebeck_coefficient_microvolt_per_K": {"300 K": [835, 637, 438, 240], "600 K": [891, 692, 494, 295], "900 K": [845, 722, 524, 326]}, "seebeck_coefficient_with_scattering_by_density_of_states_microvolt_per_K": {"300 K": [826, 627, 429, 235], "600 K": [888, 690, 492, 294], "900 K": [-582, 630, 521, 324]}, "conductivity_over_relaxation_time_1e18_per_ohm_m_s": {"300 K": [0.018, 0.18, 1.8, 18], "600 K": [0.017, 0.17, 1.7, 17], "900 K": [0.017, 0.16, 1.6, 16]}, "undoped_seebeck_coefficient_microvolt_per_K": {"900 K": -350}, "undoped_seebeck_coefficient_with_scattering_by_density_of_states_microvolt_per_K": {"900 K": -670}, "undoped_conductivity_over_relaxation_time_1e18_per_ohm_m_s": {"900 K": 0.0084}, "undoped_carriers_of_each_sign_per_cm3": {"900 K": 1e+17}, "fermi_level_below_the_valence_band_top_eV": {"300 K": [-0.19, -0.13, -0.07, -0.01], "600 K": [-0.43, -0.31, -0.19, -0.07], "900 K": [-0.68, -0.5, -0.32, -0.14]}, "conductivity_mass_in_electron_masses": {"300 K": [1.6, 1.6, 1.6, 1.6], "600 K": [1.7, 1.7, 1.7, 1.7], "900 K": [1.8, 1.8, 1.8, 1.8]}, "seebeck_mass_in_electron_masses": {"300 K": [14, 14, 14, 14], "600 K": [11, 11, 11, 11], "900 K": [9.1, 9.1, 9.1, 9.0]}, "highest_power_factor_over_relaxation_time_1e10_W_per_m_K2_s": {"300 K": 100, "600 K": 150, "900 K": 170}, "doping_at_that_power_factor_per_cm3": {"300 K": 1e+21, "600 K": 1e+21, "900 K": 1e+21}, "seebeck_coefficient_at_that_power_factor_microvolt_per_K": {"300 K": 240, "600 K": 295, "900 K": 326}, "gap_of_these_bands_eV": 1.31}, "structure": {"cell": {"a": 4.921}, "sites": [["Ag", "4a", 0, 0, 0], ["F", "4b", 0.5, 0.5, 0.5]], "relaxed_in": "r²SCAN", "starting_structure": "a measured one from the Crystallography Open Database"}, "ground_state": {"method": "r²SCAN", "program": "dft", "energy_above_hull_meV_per_atom": 20, "magnetic_order": "none"}, "notes_on_the_results": {"notes": ["The bands are r²SCAN's, corrected by a fit to HSE06's own levels at 64 k-points. Near the edges the fit misses a point that is left out of it by about 2 meV, on average.", "The bands have a gap of 1.31 eV, against an overlap of 0.07 eV in r²SCAN with spin–orbit coupling.", "Within 0.3 eV of their top, the valence bands have maxima at L (one valley) and at L (4 valleys, 0.01 eV lower). Valleys with a barrier of under 15 meV between them count as one.", "If the real crystal has a gap, even HSE06 may leave it too narrow or closed, since the structure was relaxed without one, which can move the bonds that set it.", "The undoped crystal's own electrons and holes change the coefficient by 10 μV/K or more up to 10¹⁸ per cm³ at 900 K, and the second set's often at heavier doping and lower temperature too. Those values hang on the gap, and on giving electrons and holes the same relaxation time.", "The undoped values hang on the gap, and the coefficient above all on the assumption that electrons and holes have the same relaxation time. At 900 K the coefficient can be tens of μV/K off, since the sums count no state over 18 kT from the Fermi level. At 300 and 600 K the gap is too wide for the sums to give them.", "The highest power factor is sought among the dopings of 10¹⁷ to 10²¹ per cm³ that give the coefficient the carriers' own sign, and leave the Fermi level within 0.5 eV of the gap. At 300, 600 and 900 K it is still rising at one of those limits.", "The remaining notes are on the crystal's structure and ground state.", "The crystal lies 20 meV per atom above another structure of this formula, one from our own calculations in space group P6_3/mmc."]}, "run_times": {"this_property": ["r²SCAN+SOC single point with band energies, 6 runs (2 atoms, 12×12×12 k-mesh): from 5 s (bands at 4 k-points) to 12 s (bands at 184 k-points) on 4 vCPUs (AMD EPYC), summing to 46 s.", "Gaussian-process model of a hybrid's correction to the bands, 3 runs: 1 to 2 s each on 4 vCPUs (AMD EPYC), summing to 4 s.", "HSE06+SOC single point with band energies, 2 runs (2 atoms, 6×6×6 k-mesh, light settings): 8 s (bands at 20 k-points) and 13 s (bands at 28 k-points) on 16 vCPUs (AMD EPYC).", "BoltzTraP2, band interpolation and Boltzmann transport (2 atoms, 4 bands, 217 irreducible k-points): 9 s on 4 vCPUs (AMD EPYC).", "BoltzTraP2, band interpolation and search for valleys (2 atoms, 4 bands, 217 irreducible k-points): 5 s on 4 vCPUs (AMD EPYC).", "Together these used 9.9 vCPU-minutes."]}}